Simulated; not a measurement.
{"formula": "Mg5SeS4", "space_group": "I4/mmm", "property": "point defect", "of": {"defect": "interstitial S"}, "method": {"name": "HSE06 supercell at one k-point, with the atoms held where r²SCAN left them after a search in PBEsol, and corrected for its size", "program": "VASP 6.6.1, with our DFT code for the band gap and the permittivities, and pydefect 0.10.1 for the correction", "known_error": "This sort of defect wasn't checked systematically, but donors' levels deeper than 0.1 eV were 0.3 eV from measured ones on average, and anion vacancies' 0.5 eV."}, "notes": ["Charges from +2 to −2 were calculated, in a supercell of 90 atoms whose images lie 11.2 Å apart. There, at one mean-value k-point, away from Γ, VASP relaxed 16 defect structures with PBEsol, and then, with r²SCAN, the best at each charge that the defect held. A relaxation stops, often at its first step in the second functional, once it is predicted to gain under 4 meV more in the first or 8 meV in the second, and that gain is counted. One that runs out of steps may have up to 50 meV left. The size correction (after Kumagai and Oba) uses a static permittivity of 15.5 to 15.9 by axis.", "VASP then ran HSE06 on six of the defect's structures and on the perfect cell, with the atoms held. Those are the states that were stable in r²SCAN or might become so, and the hybrid hasn't tested any other charge. The valence-band top is the perfect cell's highest level, moved by r²SCAN's step from its k-point to the true top, and the gap of 3.5 eV is HSE06's by our DFT code.", "Each charge's spin was chosen at a k-point that splits degenerate levels, and in PBEsol unless another came close there, so a higher one may be the true one. Only its likeliest places were calculated, so a lower one may have been missed. Only the nearest neighbours are listed, so longer bonds may be left out.", "The remaining notes are on the crystal's structure and ground state.", "The gap in r²SCAN is typically 20 to 30% too narrow, by our tests."], "caution": "Some of these results are doubtful; see the notes after them.", "structure": {"cell": {"a": 3.722, "c": 26.274}, "sites": [["Mg", "2a", 0, 0, 0], ["Mg", "4e", 0, 0, 0.2003], ["Mg", "4e", 0, 0, 0.3964], ["Se", "2b", 0, 0, 0.5], ["S", "4e", 0, 0, 0.1018], ["S", "4e", 0, 0, 0.2989]], "relaxed_in": "r²SCAN", "starting_structure": "a calculated one from the Alexandria database"}, "values": {"host_band_gap_eV": 3.51, "stable_charges": [2, 1, 0, -2], "transition_levels": [{"charges": "+2/+1", "above_valence_band_eV": 0.02, "below_conduction_band_eV": 3.49}, {"charges": "+1/0", "above_valence_band_eV": 0.58, "below_conduction_band_eV": 2.94}, {"charges": "0/-2", "above_valence_band_eV": 3.48, "below_conduction_band_eV": 0.03}]}, "ground_state": {"method": "r²SCAN", "program": "our DFT code", "energy_above_hull_meV_per_atom": 13, "magnetic_order": "none"}, "notes_on_the_results": {"notes": ["As the Fermi level rises through the gap, the defect's charge goes from +2 to +1, then 0, then −2. (+2/+1) lies 0.02 eV above the valence-band top and 3.49 eV below the conduction-band bottom. (+1/0) lies 0.58 eV above the valence-band top and 2.94 eV below the conduction-band bottom. (0/−2) lies 3.48 eV above the valence-band top and 0.03 eV below the conduction-band bottom. It takes more than one electron at once (negative U), and there the charge −1 lies 0.28 eV higher.", "Counting from the valence-band top, the study from r²SCAN's energies, in the same gap, has (+2/+1) at 0.23 eV; (+1/0) at 0.81 eV.", "At a charge of −2, it has 4 Mg at 2.34 Å. At a charge of 0, it has 1 S at 1.99 Å and 3 Mg at 2.41 Å, and one S atom has moved 1.0 Å away from it. At a charge of +1, with one unpaired electron and 64% of the atoms' spin on two S and one Se, it has 1 S at 1.96 Å, and one S atom has moved 0.9 Å away from it. At a charge of +2, it has 1 S at 1.96 Å, and one S atom has moved 0.8 Å away from it.", "That near the valence-band top, and at so high a charge, (+2/+1) may not lie in the gap at all, given the error of the correction for the cell's size. That near the conduction-band bottom, and at so high a charge, (0/−2) may not lie in the gap at all, given the error of the correction for the cell's size.", "HSE06 often makes so wide a gap too narrow, by a few tenths of an eV or, in the widest, by over 2 eV, so levels may lie further from one edge or both than is given, and one just inside the true gap may be missed."]}, "run_times": {"this_property": ["Our DFT code, r²SCAN single point (10 atoms, 49 k-points): 6 s on 4 vCPUs (AMD EPYC).", "Our DFT code, HSE06 single point with band energies (10 atoms, 25 k-points, bands at 4 k-points): 22 s on 16 vCPUs (AMD EPYC).", "Our DFT code, r²SCAN single point with band energies (10 atoms, 144 k-points, bands at 4 k-points): 6 s on 4 vCPUs (AMD EPYC).", "Our DFT code, r²SCAN DFPT Γ-point phonons, permittivity and Born charges with their ground state (10 atoms, 49 k-points, further k-points of its own for the field's response): 23 s on 16 vCPUs (Intel Xeon).", "pydefect, finite-size charge corrections, 27 runs: 2 to 6 s each on 4 vCPUs (AMD EPYC), summing to 84 s.", "Its runs, timed or not, include those on the perfect crystal, and the semilocal search for the defect's structures."]}}